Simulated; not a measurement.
{"property": "core-level binding energies and their shifts (XPS)", "surface": "bare W(110)", "species": "SiMe3(NEt2) ((diethylamino)trimethylsilane), adsorbed whole. Its N is bonded to 1 W of the surface; 1 of its H is bonded to 1 W of the surface.", "structure_from": "r²SCAN+rVV10 in our DFT code relaxed it, after a search with a learned potential. It's the lowest structure found in which the adsorbate stays whole, and its reactions, which may lead lower, weren't searched for. In that functional it lies at -1.18 eV from the clean slab and the free adsorbate.", "series": ["Core levels after adsorption of trimethylsilyl compounds, Me3SiX, on bare W(110), changing the group X", "Core levels after adsorption of SiMe3(NEt2) on the close-packed faces of bare metals, changing the metal", "Core levels after adsorption of SiMe3(NEt2) on the metals, nitrides and oxides that meet in selective deposition, changing the surface"], "slab": "The slab was cut from the bulk crystal, with 4 atomic layers. The lowest 2 are held at the bulk's places. Here its cell has 64 W, Si, 7 C, 19 H and N in all, on 1.13 nm², which makes 0.88 of the added species per nm².", "definition": "A binding energy is the energy that takes one electron out of that atom's core shell, with the other electrons relaxed and the nuclei held, as in the main line of an X-ray photoelectron spectrum (XPS). It counts from the Fermi level. For a shift from a gas, the clean face's work function is added. A shift is this line less the other, so that a positive one is a higher binding energy. Its initial-state part is the change in the depth of the shell's Kohn–Sham level without a hole, and its final-state part is the rest, which is negative where the hole is better screened. Satellites, multiplets and vibrations are left out.", "method": "Plane-wave PAW DFT in VASP 6.6.1, in r²SCAN, RPBE and PBEsol, all on that one structure, with a cutoff of 450 eV, real-space projectors, Gaussian smearing of 0.15 eV, a Γ-centred 3×3 mesh, and the Coulomb kernel cut off across the vacuum. The PAW files are W_sv_GW, Si_GW, C, H and N_GW. Each energy is the difference of two self-consistent total energies, with and without the hole (ΔSCF). The hole is spherical and has no spin, and the rest of the core is frozen. The runs have no spin. The electron goes to the Fermi level. Our own classical correction, for a charge and its mirror image with the calculated dipole, takes out the repulsion of the hole's periodic images. Charges are Bader's, from critic2, and count the hole's own. They're only a rough guide to a shift, since a hole makes its atom's basin swell, and the border between two atoms of one element moves easily. So a species' gain of Bader electrons overstates what the hole draws from the slab, most of all where its atom is bonded to the surface. A bond here is a distance within about 0.4 Å of the sum of two covalent radii.", "scale": "The calculation gives only differences, so each functional is made to match one measured line of each element, which no shift depends on: Si 2p3/2 at 107.1 eV in SiH4 gas (our estimate from the 107.3 eV that Ozaki et al., 2016 give for Si 2p, which we take for the doublet's centre); N 1s at 405.52 eV in NH3 gas (as given by Jana and Herbert, 2023); C 1s at 290.84 eV in CH4 gas (as given by Wang and Chong, 2025); W 4f7/2 at 31.4 eV from the Fermi level in tungsten (as given by the X-Ray Data Booklet).", "known_errors": "Our lab check was on faces of metals, clean and with atoms or small molecules. r²SCAN missed 19 measured shifts of the substrate's own top atoms by 0.07 eV on average, or 20% of their mean size (RPBE by 0.06 eV and PBEsol by 0.06 eV), and by 0.1 at most, and had the right sign in 15 of the 15 of 0.2 eV or more. It missed 34 binding energies by 0.20 eV on average, or 0.05% (RPBE by 0.26 eV and PBEsol by 0.27 eV), and by 0.7 at most. In a change of those from one species or surface to another it missed by 0.29 eV, or 23% of the changes' mean size. That met our own marks. It had no case like this one, with such a species on this sort of substrate, so these values' errors may be larger. On the molecules by which we chose the PAW files, r²SCAN's shifts differed on average from those of all-electron PySCF, whose whole core relaxes, by 0.18 eV for Si (7%; 6 molecules; 0.11 eV in the final-state part alone), 0.04 eV for N (1%; 8 molecules; 0.02 eV in the final-state part alone), 0.05 eV for C (1%; 10 molecules; 0.03 eV in the final-state part alone) and 0.07 eV for W (1%; 4 molecules; 0.03 eV in the final-state part alone). In tests on Al, Cu or Ru, a line moved by 0.02 eV on average and 0.07 at most with the holes twice as far apart, at the same coverage (6 holes, in PBEsol); by 0.01 eV on average and 0.02 at most with a finer k-mesh (6 holes, in PBEsol); by 0.04 eV on average and 0.14 at most with a cutoff of 600 eV and exact projectors (6 holes, in r²SCAN). At the top of a tall species the holes' distance moved one by 0.11 eV. No thicker slab of a metal was tested. No shift of a surface species from a free molecule was checked against measurements, and such a one also has the error of the face's vacuum level. The lines are for this coverage, and include the field of the species in the other cells. In three PBEsol tests outside metals, a quarter of the coverage moved a line by 0.14 to 0.37 eV, or 14 to 27% of the species' change to the vacuum level. A line also depends on its structure: bonds 0.02 Å shorter moved one molecule's Hf 4f by 0.22 eV.", "substrate": {"about": "Its own lines are of a hole in a supercell of 64 atoms of the bulk crystal, at the slab's calculated lattice. The scales' crystals have lattices of their own, so even a pure metal's line can differ a little from the one that sets its scale.", "binding_energy_eV": {"W 4f7/2": {"r²SCAN": 31.39, "RPBE": 31.39, "PBEsol": 31.39}}, "clean_face's_work_function_eV": {"r²SCAN": 4.92, "RPBE": 4.68, "PBEsol": 4.92}, "work_function_with_the_species_in_r²SCAN_eV": 3.37}, "lines": [{"line": "Si 2p3/2", "atom": "Si1", "which_is": "Si in SiMe3(NEt2), bonded to N and 3 C", "atoms_like_it_with_itself": 1, "bond_lengths_ang": {"N": [1.83], "C": [1.86, 1.87, 1.88]}, "height_over_the_clean_face's_outermost_heavy_atom_ang": 3.7, "doubt": "With a hole in every cell the work function is under 2 eV, so the species probably draws too many electrons. In one such test, putting the holes twice as far apart cut those by 30%, and the line by 0.11 eV.", "binding_energy_eV": {"r²SCAN": 101.27, "RPBE": 101.24, "PBEsol": 101.18}, "shifts": [{"from": "free SiMe3(NEt2)'s Si bonded to N and 3 C", "eV": {"r²SCAN": 0.43, "RPBE": 0.24, "PBEsol": 0.33}, "initial-state_part_in_r²SCAN_eV": 2.21, "final-state_part_in_r²SCAN_eV": -1.78}], "in_r²SCAN": {"bader_charge_without_and_with_the_hole_e": [2.83, 2.01], "species'_gain_of_bader_electrons_with_the_hole": 0.43, "correction_for_the_hole's_images_already_included_eV": -0.08}}, {"line": "N 1s", "atom": "N2", "which_is": "N in SiMe3(NEt2), bonded to 2 C and Si, and to W of the surface", "atoms_like_it_with_itself": 1, "bond_lengths_ang": {"C": [1.49, 1.49], "Si": [1.83], "surface W": [2.58]}, "height_over_the_clean_face's_outermost_heavy_atom_ang": 2.6, "binding_energy_eV": {"r²SCAN": 399.31, "RPBE": 399.32, "PBEsol": 399.42}, "shifts": [{"from": "free SiMe3(NEt2)'s N bonded to 2 C and Si", "eV": {"r²SCAN": 0.84, "RPBE": 0.67, "PBEsol": 0.79}, "initial-state_part_in_r²SCAN_eV": 3.23, "final-state_part_in_r²SCAN_eV": -2.39}], "in_r²SCAN": {"bader_charge_without_and_with_the_hole_e": [-1.44, -1.3], "species'_gain_of_bader_electrons_with_the_hole": 0.43, "correction_for_the_hole's_images_already_included_eV": -0.04}}, {"line": "C 1s", "atom": "C3", "which_is": "C in SiMe3(NEt2), bonded to 2 H, N and C", "atoms_like_it_with_itself": 2, "bond_lengths_ang": {"H": [1.1, 1.11], "N": [1.49], "C": [1.51]}, "height_over_the_clean_face's_outermost_heavy_atom_ang": 3.0, "binding_energy_eV": {"r²SCAN": 285.92, "RPBE": 285.85, "PBEsol": 285.84}, "shifts": [{"from": "free SiMe3(NEt2)'s C bonded to 2 H, N and C", "eV": {"r²SCAN": -0.29, "RPBE": -0.5, "PBEsol": -0.39}, "initial-state_part_in_r²SCAN_eV": 2.17, "final-state_part_in_r²SCAN_eV": -2.46}], "in_r²SCAN": {"bader_charge_without_and_with_the_hole_e": [0.34, -0.75], "species'_gain_of_bader_electrons_with_the_hole": 0.46, "correction_for_the_hole's_images_already_included_eV": -0.03}}, {"line": "C 1s", "atom": "C4", "which_is": "C in SiMe3(NEt2), bonded to 3 H and Si", "atoms_like_it_with_itself": 3, "bond_lengths_ang": {"H": [1.09, 1.09, 1.1], "Si": [1.87]}, "height_over_the_clean_face's_outermost_heavy_atom_ang": 3.2, "binding_energy_eV": {"r²SCAN": 284.16, "RPBE": 284.17, "PBEsol": 284.13}, "shifts": [{"from": "free SiMe3(NEt2)'s C bonded to 3 H and Si", "eV": {"r²SCAN": -0.5, "RPBE": -0.69, "PBEsol": -0.58}, "initial-state_part_in_r²SCAN_eV": 1.8, "final-state_part_in_r²SCAN_eV": -2.3}], "in_r²SCAN": {"bader_charge_without_and_with_the_hole_e": [-0.75, -1.45], "species'_gain_of_bader_electrons_with_the_hole": 0.4, "range_of_the_like_atoms'_initial-state_shifts_from_this_one_eV": [-0.06, 0.02], "correction_for_the_hole's_images_already_included_eV": -0.04}}, {"line": "C 1s", "atom": "C5", "which_is": "C in SiMe3(NEt2), bonded to 3 H and C", "atoms_like_it_with_itself": 2, "bond_lengths_ang": {"H": [1.09, 1.09, 1.09], "C": [1.52]}, "height_over_the_clean_face's_outermost_heavy_atom_ang": 4.1, "doubt": "With a hole in every cell the work function is under 2 eV, so the species probably draws too many electrons. In one such test, putting the holes twice as far apart cut those by 30%, and the line by 0.11 eV. The hole draws much of an electron from the slab, although it lies over 4 Å above the surface. That state may be weak in a spectrum, whose main line would then lie higher.", "binding_energy_eV": {"r²SCAN": 285.48, "RPBE": 285.48, "PBEsol": 285.42}, "shifts": [{"from": "free SiMe3(NEt2)'s C bonded to 3 H and C", "eV": {"r²SCAN": 0.17, "RPBE": -0.03, "PBEsol": 0.08}, "initial-state_part_in_r²SCAN_eV": 1.96, "final-state_part_in_r²SCAN_eV": -1.79}], "in_r²SCAN": {"bader_charge_without_and_with_the_hole_e": [0.0, -1.11], "species'_gain_of_bader_electrons_with_the_hole": 0.43, "correction_for_the_hole's_images_already_included_eV": -0.09}}, {"line": "W 4f7/2", "atom": "W6", "which_is": "surface W bonded to 10 W, and to N of the species", "atoms_like_it_with_itself": 1, "bond_lengths_ang": {"W": "2.73 to 3.21", "species N": [2.58]}, "height_over_the_clean_face's_outermost_heavy_atom_ang": 0.1, "binding_energy_eV": {"r²SCAN": 31.28, "RPBE": 31.28, "PBEsol": 31.3}, "shifts": [{"from": "the substrate's own line", "eV": {"r²SCAN": -0.12, "RPBE": -0.11, "PBEsol": -0.1}, "initial-state_part_in_r²SCAN_eV": 0.07, "final-state_part_in_r²SCAN_eV": -0.19}], "in_r²SCAN": {"bader_charge_without_and_with_the_hole_e": [0.15, -0.42], "correction_for_the_hole's_images_already_included_eV": 0.0}}, {"line": "W 4f7/2", "atom": "W7", "which_is": "surface W bonded to H and 10 W", "atoms_like_it_with_itself": 1, "bond_lengths_ang": {"H": [2.2], "W": "2.68 to 3.18"}, "height_over_the_clean_face's_outermost_heavy_atom_ang": 0.0, "binding_energy_eV": {"r²SCAN": 31.14, "RPBE": 31.16, "PBEsol": 31.17}, "shifts": [{"from": "the substrate's own line", "eV": {"r²SCAN": -0.25, "RPBE": -0.23, "PBEsol": -0.22}, "initial-state_part_in_r²SCAN_eV": -0.08, "final-state_part_in_r²SCAN_eV": -0.17}], "in_r²SCAN": {"bader_charge_without_and_with_the_hole_e": [0.0, -0.58], "correction_for_the_hole's_images_already_included_eV": 0.0}}], "agreement_of_the_functionals": {"shifts_whose_sign_they_agree_on": 5, "shifts_whose_sign_they_disagree_on": 0, "other_shifts_within_0.1_eV_of_zero_in_one_or_more": 2, "their_mean_span": "0.15 eV, or 39% of the shifts' mean size"}, "clean_face's_top_atoms'_binding_energies_in_r²SCAN_eV": ["W bonded to 10 W, 0.0 Å deep: 31.16", "W bonded to 14 W, 2.2 Å deep: 31.40"], "structure": {"about": "In Å, with z along the outward normal. The atoms with lines are numbered, and the rest of the species and the slab's nearest atoms follow.", "cell_ang": [[10.951, 0.0, 0.0], [-3.65, 10.325, 0.0], [0.0, 0.0, 23.0]], "atoms": ["Si1 0.00 0.00 0.00", "N2 -1.31 0.76 -1.03", "C3 -2.67 0.27 -0.65", "C4 0.28 -1.80 -0.43", "C5 -1.51 2.92 0.44", "W6 -0.94 0.47 -3.56", "W7 -1.86 3.08 -3.67", "C -0.51 0.06 1.81", "H -1.54 -0.23 2.00", "H -0.35 1.04 2.27", "H 0.13 -0.65 2.35", "H 0.02 -2.46 0.41", "H -0.33 -2.16 -1.27", "H 1.33 -1.97 -0.68", "C 1.59 0.96 -0.15", "H 2.13 0.79 -1.09", "H 2.25 0.61 0.65", "H 1.48 2.04 -0.03", "C -2.86 -1.22 -0.48", "C -1.31 2.24 -0.92", "H -2.36 -1.61 0.41", "H -3.92 -1.43 -0.40", "H -2.46 -1.79 -1.33", "H -3.38 0.67 -1.40", "H -2.98 0.76 0.29", "H -0.37 2.61 -1.34", "H -2.16 2.60 -1.55", "H -2.40 2.58 0.96", "H -0.65 2.79 1.09", "H -1.62 3.99 0.24", "W -3.70 0.49 -3.70", "W -2.78 -2.11 -3.69", "W -0.03 -2.10 -3.67", "W 1.80 0.51 -3.68", "W -2.75 1.77 -5.83", "W -0.94 4.36 -5.84", "W -2.77 5.65 -3.69", "W 0.91 3.09 -3.71", "W -4.60 3.07 -3.68", "W -1.85 -0.80 -5.83", "W -0.03 1.78 -5.83", "W -3.68 4.36 -5.84", "W 0.87 -0.79 -5.83", "W -0.02 5.66 -3.68", "W -0.93 8.23 -3.69", "W -6.42 0.49 -3.68"]}, "run_times": ["the ground state of a slab in VASP, in PBEsol and then RPBE and then r²SCAN (92 atoms): 4,491 s on 16 vCPUs (Intel Xeon).", "a core hole of a slab in VASP, in PBEsol and then RPBE and then r²SCAN, 7 runs (92 atoms): 3,956 to 12,783 s each on 16 vCPUs (AMD EPYC, Intel Xeon)."]}